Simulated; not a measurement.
{"formula": "ZrGaH", "space_group": "Pnma", "property": "optical response and colour of a metal", "method": {"name": "r²SCAN", "program": "dft", "known_error": "In our tests on 21 metals, its reflectance near 633 nm missed the measured one by 4 percentage points in the median, but by 19 to 28 in copper, TiN and AuAl₂, and in an earlier test by 38 in VN."}, "notes": ["The spectrum is that of independent particles, without local fields or spin–orbit coupling. The free electrons' damping isn't calculated, but taken as 0.1 eV. The transitions between bands are smeared by 0.1 eV, and their lifetimes, which would smooth peaks and dips, are left out.", "A reflectance is a flat surface's at normal incidence, and the colour is that of its mirror reflection in daylight. They and ε are means over polarisations. The film is free-standing and has that mean ε, and the sunlight is AM1.5G. The sphere is far smaller than the wavelength, and a value for a range is a mean over photon energy.", "The lowest plasmon is taken as the first energy at which ε₁ rises through zero with an ε₂ under 2, or under 5 if that zero is sharp. The strongest peak of energy loss can lie far higher. Over 8 eV ε₁ often grazes zero, so the plasmon can be many eV wide, and another zero could have counted. Its energy hasn't been tested against measurement."], "structure": {"cell": {"a": 7.182, "b": 3.848, "c": 5.627}, "sites": [["Zr", "4c", 0.1678, 0.25, 0.1113], ["Ga", "4c", 0.0406, 0.25, 0.6247], ["H", "4c", 0.3807, 0.25, 0.4499]], "relaxed_in": "r²SCAN", "starting_structure": "a calculated one from the Alexandria database"}, "values": {"unscreened_plasma_energy_of_free_electrons_eV": 2.95, "least_unscreened_plasma_energy_over_polarisations_eV": 2.52, "polarisation_of_plasmon_and_onset": "along c", "lowest_plasmon_eV": 16.63, "interband_onset_eV": null, "reflectance_percent": {"450 nm": 50, "550 nm": 51, "633 nm": 52, "650 nm": 52}, "permittivity_at_633_nm": {"ε1": 3.3, "ε2": 20}, "interband_ε2": {"0.5 eV": 60, "0.75 eV": 47, "1 eV": 35, "1.25 eV": 29, "1.5 eV": 25, "2 eV": 20, "3 eV": 15, "5 eV": 10}, "colour_CIELAB": {"L*": 77, "a*": -1, "b*": 2, "C*": 2}, "sunlight_absorbed_by_an_opaque_piece_percent": 45, "daylight_through_a_10_nm_film_percent": 23, "width_of_hyperbolic_range_eV": 0.0, "absorption_of_a_small_sphere_in_water_um2_per_um3": {"400 to 700 nm": 13, "700 to 1350 nm": 5.0}, "mean_interband_ε2_from_800_to_2500_nm": 38}, "ground_state": {"method": "r²SCAN", "program": "dft", "energy_above_hull_meV_per_atom": 4, "magnetic_order": "none"}, "notes_on_the_results": {"notes": ["The free electrons' plasma energy is 2.95 eV (3.0 along a, 2.5 along b and 3.3 along c). The plasmon is given for light polarised along c, where the crystal conducts best. That polarisation's ε₁ first rises through zero at 0.73 eV, but with an ε₂ of 52 that is too damped to count as a plasmon. The lowest zero that is sharp, or has little loss, is the plasmon at 16.63 eV.", "For light polarised along c, the ε₂ of the transitions between bands is already over 1 at 0.3 eV, the lowest energy that is looked at, so no onset is given. A clear window, in which it stays under 1 just above the plasmon, is looked for only where the plasmon lies under 5 eV.", "At 633 nm, depending on the polarisation, it reflects 55% along a, 47% along b and 53% along c, a contrast of 8 points.", "The absorption of a small sphere of it in water has no strong, clear peak between 0.5 and 5 eV, but rises to 46 μm² per μm³ by 5 eV. The sphere's plasmon needs ε₁ near −3.5 and a small ε₂.", "From 2.97 eV to 4.66 eV, ε₁ is negative for one polarisation and positive for another, and that is the widest of several such stretches. But to count as hyperbolic it has to be larger in size than ε₂ in both, and no such range is 0.05 eV wide. Within that stretch it comes nearest at 3.92 eV, where ε is 0.22 + 12i along a, 2.4 + 13i along b and −1.6 + 11i along c."]}, "run_times": {"this_property": ["r²SCAN single point with independent-particle optics (12 atoms, 360 k-points, 90-point k-mesh for the optics, 123 bands, k·p interpolation between the k-points): 85 s on 4 vCPUs (Intel Xeon)."]}}